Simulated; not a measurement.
{"formula": "Y2SiO5", "space_group": "C2/c", "property": "vacancy", "of": {"defect": "Y vacancy", "site": ["Y", "8f", 0.0367, 0.2446, 0.4653], "charge": 0}, "method": {"name": "r²SCAN supercell, relaxed in a fixed cell", "program": "dft", "known_error": "In 25 pure metals the vacancy's energy was 0.3 eV from the measured one on average and up to 1.1 eV off, and five vacancies other than O's in compounds with a gap were 0.2 to 1.1 eV too low; no alloy or metallic compound was checked, and of magnetic compounds only two oxides, whose O vacancies were 0.3 and 0.9 eV too high."}, "notes": ["It is in a supercell of 96 atoms that repeats every 10.4 Å.", "In the compound the chemical potential of Y is at most its element's, and wherever it is lower, the vacancy costs less by as much.", "Only the neutral defect was calculated, though in a crystal with a gap a charged one may cost less.", "An element's sites are numbered in the order in which the structure lists them.", "The remaining notes are on the crystal's structure and ground state.", "The gap in r²SCAN is typically 20 to 30% too narrow, by our tests."], "caution": "Some of these results are doubtful; see the notes after them.", "structure": {"cell": {"a": 14.431, "b": 6.739, "c": 10.426, "beta": 122.2}, "sites": [["Y", "8f", 0.0367, 0.2446, 0.4653], ["Y", "8f", 0.1416, 0.1234, 0.8352], ["Si", "8f", 0.1814, 0.4094, 0.3075], ["O", "8f", 0.0178, 0.0954, 0.8974], ["O", "8f", 0.0898, 0.4978, 0.1415], ["O", "8f", 0.1191, 0.2133, 0.3206], ["O", "8f", 0.2036, 0.1466, 0.6751], ["O", "8f", 0.2005, 0.4319, 0.9371]], "relaxed_in": "r²SCAN", "starting_structure": "a measured one from the Crystallography Open Database"}, "values": {"formation_energy_with_its_atom_put_in_its_element_eV": 13.97, "the_same_with_no_atom_moved_eV": 16.5, "element_as": "hcp Y (space group P6_3/mmc, ferromagnetic in r²SCAN, unlike the real metal; the moments lower that metal by about 40 meV per Y atom)", "change_of_net_moment_muB": 1.0}, "ground_state": {"method": "r²SCAN", "program": "dft", "energy_above_hull_meV_per_atom": 0, "magnetic_order": "none"}, "notes_on_the_results": {"notes": ["Of the sites that DFT relaxed, the cheapest is Y1.", "Relaxing moves the nearest atoms: 7 O by between 0.30 Å inwards and 0.40 Å outwards. That counts only the distance from the site, and the whole move is up to 1.13 Å. The distances that shorten by 0.4 Å or more, to under 3.6 Å, are 1 O–Y from 3.09 to 2.50 Å, 1 O–Y from 3.34 to 2.52 Å, 1 O–O from 2.77 to 1.33 Å, 1 Si–Y from 3.46 to 3.05 Å, 1 O–Y from 4.18 to 3.36 Å and 1 O–O from 3.92 to 3.42 Å. One further Y atom moves by 0.6 Å.", "The crystal's gap in r²SCAN is 5.46 eV, and the vacancy leaves 1.0 empty states in it, about 1.2 eV above the valence band, and 2.0 empty states in it, about 5.0 eV above the valence band. Its filled levels lie up to about 0.2 eV above the valence band.", "Many real oxides, nitrides and halides trap a hole on one or two anions beside a cation's vacancy, and a functional without exact exchange tends to spread it. So such a vacancy's empty levels may lie much deeper in the gap, and nothing here shows that it is a shallow acceptor.", "A learned potential (PET-OMat) gave DFT its first guesses. It also pushed the atoms around this vacancy to look for other minima, and the lowest that it reached in that way led DFT to the form that counts. Such a search can miss a still lower one. Eight further starting structures for DFT had a new bond between two of the vacancy's anions. Those gave no clearly lower form. Also relaxed: Y2 from a pushed guess, 0.08 eV higher (its largest move is O's 1.52 Å and its shortest new contact is O–O at 1.34 Å); Y2 from its first guess, 0.21 eV higher (its largest move is O's 1.12 Å and its shortest new contact is O–O at 1.34 Å); Y1 from its first guess, 1.07 eV higher (its largest move is O's 0.46 Å and its shortest new contact is O–Y at 2.83 Å); Y2 from a starting structure with bonded anions, 1.23 eV higher; Y2 from a starting structure with bonded anions, 1.40 eV higher; Y1 from a starting structure with bonded anions, 1.59 eV higher; Y1 from a starting structure with bonded anions, 2.36 eV higher."]}, "run_times": {"this_property": ["The learned potential PET-OMat, relaxations of a supercell with a vacancy (95 atoms, 2 defect positions): 2.7 min on 16 vCPUs (AMD EPYC).", "r²SCAN relaxation in a fixed cell, 29 runs (6 k-points): from 32 s (95 atoms, 7 steps) to 8.2 min (95 atoms, spin-polarised, 22 steps) on 16 vCPUs, summing to 53 min.", "r²SCAN single point, 32 runs: from 13 s (32 atoms, 48 k-points) to 1.8 min (95 atoms, 16 k-points, spin-polarised) on 16 vCPUs, summing to 25 min.", "r²SCAN single point (32 atoms, 18 k-points): 11 s on 4 vCPUs (AMD EPYC).", "Together these used 22 vCPU-hours.", "Its runs, timed or not, include those on the perfect crystal, but not any shared ones behind its element's energy."]}}